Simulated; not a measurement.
{"formula": "KSrB12", "space_group": "Fm-3m", "property": "electric field gradients and quadrupole couplings", "method": {"name": "r²SCAN", "program": "dft", "known_error": "In our tests on 74 crystals, 83 quadrupole couplings of various elements lay typically 10% from the measured ones, and within 25% four times in five, though small ones can be far off."}, "notes": ["The gradients are for atoms at rest. Vzz is the tensor's principal value of largest size. A coupling is the size of eQVzz/h, for the isotope's tabulated quadrupole moment Q (Stone, IAEA, INDC(NDS)-0833, 2021)."], "structure": {"cell": {"a": 8.393}, "sites": [["K", "4a", 0, 0, 0], ["Sr", "4b", 0.5, 0.5, 0.5], ["B", "48g", 0.1004, 0.25, 0.25]], "relaxed_in": "r²SCAN", "starting_structure": "a calculated one from the Alexandria database"}, "values": {"sites": {"K": {"Vzz_1e21_V_per_m2": 0.0}, "Sr": {"Vzz_1e21_V_per_m2": 0.0}, "B": {"Vzz_1e21_V_per_m2": -1.46, "asymmetry": 0.09, "Vzz_axis": "along ⟨100⟩ (towards a neighbouring B)", "isotope": "11B", "quadrupole_coupling_size_MHz": 1.43, "highest_NQR_line_MHz": 0.715}}}, "ground_state": {"method": "r²SCAN", "program": "dft", "energy_above_hull_meV_per_atom": 0, "magnetic_order": "none"}, "notes_on_the_results": {"notes": ["Among the atoms of B, Vzz lies along 3 different directions.", "By Löwdin's projections, B's p orbital along the axis of Vzz holds 0.94 electrons, and the two across it 0.75 each on average. These counts move charge from anions to cations, so they compare only between sites with like neighbours, and to about 0.03 electron. In our tests an imbalance of under 0.2 electron followed the gradient poorly.", "The remaining notes are on the crystal's structure and ground state.", "The ground state's Fermi level lies about 0.9 eV below a gap of about 0.4 eV, with 1 hole between them for every 14 atoms."]}, "run_times": {"this_property": ["r²SCAN single point with electric field gradients, 2 runs (14 atoms): 3 s (9×9×9 k-mesh) and 4 s (11×11×11 k-mesh) on 4 vCPUs (AMD EPYC).", "r²SCAN single point (14 atoms, 9×9×9 k-mesh): 4 s on 4 vCPUs (AMD EPYC).", "Together these used 44 vCPU-seconds."]}}